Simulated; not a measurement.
{"film": "amorphous In–Ga–Zn oxide (In:Ga:Zn = 2:3:1)", "defect": "an oxygen vacancy", "method": "Plane-wave PAW DFT in VASP 6.6.1, with the potentials In_d, Ga_d_GW, Zn, O and H, at 450 eV, in a periodic amorphous cell of about 72 metal atoms, made self-consistent at the one k-point (¼, ¼, ¼). Each run begins with a rough one in PBEsol, which in a charged cell gives a BRMIX warning, as it starts from neutral atoms. Every run is a single point at a structure that r²SCAN relaxed in our DFT code, in a cell that a learned potential had quenched. A defect's structure is a minimum from a search about one site. It needn't be the lowest there, nor its charge the stable one. The cell has one defect for about 100 O, and a uniform background cancels any charge. Its O are matched to the perfect film's by the least movement, which also names any vacant site, and a distance from the defect is from the nearest of that site and its H. r²SCAN and LAK are meta-GGAs, and HSE06 is a screened hybrid. A hyperfine coupling, as ESR or ENDOR sees it, is between the cell's one unpaired electron and a nucleus, with the atoms at rest, scalar relativity and no spin–orbit coupling. It has an isotropic (Fermi contact) part and a dipolar one, and its principal values include both. The core's polarisation is included for O, and left out for the metals. The nuclear g-factors are 5.586 for ¹H, −0.758 for ¹⁷O, 1.231 for ¹¹⁵In, 1.344 for ⁶⁹Ga and 0.350 for ⁶⁷Zn, from PySCF's table. An atom's spin is that within its own sphere, so the atoms' spins add up to less than one, and H's small sphere holds only about 37% of a neutral H atom's. The spread is the share of the atoms over which the spin lies, by the participation ratio of their spins' sizes. The pattern's standard deviation is that in field of all the ESR lines together, resolved splittings included, from the couplings of all the cell's In, Ga and H, taken as those isotopes, over all directions, at a g of 2 and in a much greater field. It isn't one line's width, and where one nucleus gives most of it, ESR may see separate lines. In, Ga and Zn count as bonded to O within 2.65, 2.35 and 2.5 Å, and to H within 2.45, 2.2 and 2.25, and H to O within 1.3.", "film's_making": "The film is modelled by 8 cubic, periodic and stoichiometric cells of 174 atoms, with no surface and no hydrogen of their own. A learned potential cooled each from a melt, at 10 K/ps from 1,900 to 700 K, at no pressure. r²SCAN relaxed the cells to zero pressure, though a cube keeps a shear stress of about 1 GPa, and aged them: it put a vacancy (neutral, and +2) or a proton at each O, or a hydride beside each metal atom, relaxed, undid that and relaxed again, and kept any form that was over 0.04 eV lower with no O–O or metal–metal bond. A wider search can still find lower ones. A sputtered or ALD film isn't made so, and its structure may differ.", "known_errors": "Such a form is almost never the stable one, and many sites have none. Of about 2,100, 99% lay over the mean of the two neighbouring charges in HSE06, and a neutral H atom by 1.7 to 3.2 eV. In eight small radicals in r²SCAN, each element's largest principal values were on average within 3% of those of PySCF with all electrons. In another, whose spin lies in a p orbital of O, r²SCAN's isotropic part there was 50% too large, and HSE06's 4%. At a Zn with spin in its d shell, the core's term that is left out can exceed the isotropic coupling. In six defects' cells in r²SCAN, four k-points moved the largest isotropic coupling by at most 3%, though in three the gap closed, so a larger cell, which wasn't tried, might not hold the electron so. LAK's and HSE06's values are at r²SCAN's structure, and would differ at their own. No second code has repeated a film.", "lab_check": "Against the largest principal values at ten nuclei, of interstitial Zn in ZnSe, H in CaF₂, muonium in MgO and the radicals ZnH, GaO and InO, HSE06's median miss was 5%, with eight within 30%, which passes our bars of 15% and three quarters. r²SCAN's was 5%, and LAK's 6%. But the only Ga and In among them, in GaO and InO, were 46 and 68% too small in HSE06, 30 and 44% in r²SCAN, and 10 and 12% in LAK. We found no measured coupling of a vacancy, or in a film.", "series": "Hyperfine couplings: oxygen vacancies in amorphous In–Ga–Zn oxide (In:Ga:Zn = 2:3:1)", "cell": {"name": "cell 6, site 147", "atoms_with_no_defect": "In24 Ga36 Zn12 O102", "side_Å": 13.13, "film's_density_g/cm³": 5.81}, "charge": "+1", "metals_about_the_vacant_site_in_the_perfect_film": "InGa2", "atoms_within_4_Å_of_the_defect_or_described_below,_by_their_numbers_in_this_cell,_xyz_in_Å": "the vacant site: 0.00 0.00 0.00; Ga 29: 0.94 1.45 -0.07; In 2: 0.50 -1.61 -1.32; Ga 44: 0.60 -0.85 2.10; O 150: 0.99 -2.00 0.73; O 109: 1.48 0.80 1.84; O 172: 0.04 2.96 0.32; O 153: -2.49 1.19 1.15; O 155: -0.01 2.07 -2.23; O 133: 2.49 -0.82 -1.67; O 84: -0.97 -0.59 2.92; O 93: -1.44 -2.65 -0.93; O 104: -0.37 -0.83 -3.07; Ga 28: -1.16 0.78 -2.91; O 110: 2.71 1.89 -0.45; O 78: -2.79 0.15 -2.08; Ga 36: -2.93 -1.72 -1.58; Zn 68: -0.94 3.61 -1.25; Ga 32: -2.41 0.86 3.00; Ga 56: -3.89 -0.08 0.92; In 3: 3.62 0.56 1.86; In 4: 3.76 3.85 -0.91", "electrons": "one more than O²⁻, OH⁻, H⁻ and H₂ need", "spin's_spread": {"r²SCAN": 0.034, "LAK": 0.035, "HSE06": 0.03}, "atom_with_the_most_spin_in_its_sphere": {"r²SCAN": "Ga 29", "LAK": "Ga 29", "HSE06": "Ga 29"}, "nuclei,_which_are_any_H_and_the_atoms_with_the_most_spin_or_contact_density": [{"nucleus": "⁶⁹Ga of atom 29", "neighbours": "O at 1.80, 1.87 and 2.09 Å; nearest metal Zn at 3.10 Å", "from_the_defect_Å": 1.73, "in_the_perfect_film": "O at 1.80, 1.81, 1.85 and 2.02 Å; nearest metal Ga at 2.89 Å", "moved_from_there_Å": 0.2, "spin_in_s,_p_and_d": {"r²SCAN": "0.131 0.110 0.002", "LAK": "0.135 0.109 0.000", "HSE06": "0.136 0.112 0.004"}, "isotropic_coupling_MHz": {"r²SCAN": 2560, "LAK": 2656, "HSE06": 2623}, "principal_values_MHz": {"r²SCAN": [2491, 2495, 2695], "LAK": [2582, 2586, 2800], "HSE06": [2552, 2554, 2762]}}, {"nucleus": "¹⁷O of atom 155", "neighbours_(and_how_many_O_each_metal_has)": "Ga at 1.85 Å (4 O), Zn at 2.05 Å (5 O), In at 2.24 Å (6 O)", "from_the_defect_Å": 3.04, "in_the_perfect_film": "Ga at 1.84 Å (4 O), Zn at 2.01 Å (5 O), In at 2.20 Å (6 O)", "moved_from_there_Å": 0.12, "spin_in_s,_p_and_d": {"r²SCAN": "0.006 0.044 0.000", "LAK": "0.006 0.049 0.000", "HSE06": "0.006 0.041 0.000"}, "isotropic_coupling_MHz": {"r²SCAN": -54.0, "LAK": -56.5, "HSE06": -53.5}, "principal_values_MHz": {"r²SCAN": [-45.2, -45.4, -71.4], "LAK": [-47.2, -47.7, -74.7], "HSE06": [-45.0, -45.2, -70.4]}}, {"nucleus": "¹⁷O of atom 109", "neighbours_(and_how_many_O_each_metal_has)": "Ga at 1.88 Å (4 O), Ga at 2.09 Å (3 O), Zn at 2.12 Å (5 O), In at 2.16 Å (4 O)", "from_the_defect_Å": 2.49, "in_the_perfect_film": "Ga at 1.98 Å (5 O), Ga at 2.02 Å (4 O), Zn at 2.03 Å (5 O), In at 2.12 Å (4 O)", "moved_from_there_Å": 0.15, "spin_in_s,_p_and_d": {"r²SCAN": "0.007 0.038 0.000", "LAK": "0.007 0.042 0.000", "HSE06": "0.007 0.037 0.000"}, "isotropic_coupling_MHz": {"r²SCAN": -62.8, "LAK": -63.1, "HSE06": -64.5}, "principal_values_MHz": {"r²SCAN": [-54.9, -55.0, -78.4], "LAK": [-54.9, -55.2, -79.1], "HSE06": [-56.7, -56.8, -80.2]}}, {"nucleus": "¹¹⁵In of atom 2", "neighbours": "O at 2.10, 2.12, 2.14, 2.17 and 2.23 Å; nearest metal Ga at 3.15 Å", "from_the_defect_Å": 2.13, "in_the_perfect_film": "O at 2.11, 2.14, 2.15, 2.19, 2.21 and 2.24 Å; nearest metal Ga at 3.13 Å", "moved_from_there_Å": 0.04, "spin_in_s,_p_and_d": {"r²SCAN": "0.012 0.014 0.009", "LAK": "0.011 0.014 0.009", "HSE06": "0.014 0.016 0.009"}, "isotropic_coupling_MHz": {"r²SCAN": 359, "LAK": 285, "HSE06": 380}, "principal_values_MHz": {"r²SCAN": [336, 338, 402], "LAK": [261, 262, 331], "HSE06": [355, 357, 428]}}, {"nucleus": "¹¹⁵In of atom 4", "neighbours": "O at 2.06, 2.10, 2.16, 2.24, 2.27 and 2.36 Å; nearest metal Ga at 3.15 Å", "from_the_defect_Å": 5.46, "in_the_perfect_film": "O at 2.07, 2.10, 2.15, 2.25, 2.25 and 2.36 Å; nearest metal Ga at 3.17 Å", "moved_from_there_Å": 0.02, "spin_in_s,_p_and_d": {"r²SCAN": "0.002 0.002 0.001", "LAK": "0.002 0.002 0.001", "HSE06": "0.002 0.001 0.001"}, "isotropic_coupling_MHz": {"r²SCAN": 56.6, "LAK": 45.0, "HSE06": 48.6}, "principal_values_MHz": {"r²SCAN": [54.3, 54.6, 60.9], "LAK": [42.7, 43.0, 49.4], "HSE06": [46.3, 46.5, 52.9]}}, {"nucleus": "¹¹⁵In of atom 3", "neighbours": "O at 2.01, 2.02, 2.11 and 2.16 Å; nearest metal Ga at 3.34 Å", "from_the_defect_Å": 4.11, "in_the_perfect_film": "O at 2.01, 2.01, 2.08 and 2.12 Å; nearest metal Ga at 3.34 Å", "moved_from_there_Å": 0.12, "spin_in_s,_p_and_d": {"r²SCAN": "0.002 0.001 0.000", "LAK": "0.002 0.001 0.000", "HSE06": "0.002 0.001 0.000"}, "isotropic_coupling_MHz": {"r²SCAN": 74.5, "LAK": 55.5, "HSE06": 64.5}, "principal_values_MHz": {"r²SCAN": [72.9, 73.4, 77.3], "LAK": [53.9, 54.3, 58.2], "HSE06": [62.9, 63.2, 67.4]}}], "ESR_pattern's_standard_deviation_mT": {"whole": {"r²SCAN": 109.5, "LAK": 110.6, "HSE06": 112.4}, "without_the_nucleus_that_adds_most": {"r²SCAN": 39.0, "LAK": 30.9, "HSE06": 40.5}}, "run_times": ["r²SCAN single point with spin, and hyperfine couplings, in VASP (173 atoms): 2,225 s on 16 vCPUs (AMD EPYC).", "LAK single point with spin, and hyperfine couplings, in VASP (173 atoms): 2,075 s on 16 vCPUs (AMD EPYC).", "HSE06 single point with spin, and hyperfine couplings, in VASP (173 atoms): 2,730 s on 32 vCPUs (Intel Xeon)."]}